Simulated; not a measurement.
{"formula": "La3Au2Zn", "space_group": "Cmmm", "property": "Mössbauer parameters", "of": {"nucleus": "197Au"}, "method": {"name": "r²SCAN", "program": "dft", "known_error": "Those of linear gold(I) were 11 to 38% too small, and those of square-planar gold(III) up to 1.9 mm/s off, most of all where the measured one is near zero."}, "notes": ["Spin–orbit coupling is left out, which can move the gradients at and beside Au. In our tests it moved some heavy elements' by next to nothing, and Bi's in Bi₂Se₃ by over half.", "The line was fitted to shifts from −1.47 to +2.45 mm/s, so one outside that range may be further off."], "values": {"sites": {"Au": {"isomer_shift_mm_per_s": null, "quadrupole_splitting_mm_per_s": -0.65, "Vzz_1e21_V_per_m2": -5.83, "asymmetry": 0.57, "Vzz_axis": "along a"}}}, "structure": {"cell": {"a": 5.284, "b": 16.01, "c": 3.798}, "sites": [["La", "2a", 0, 0, 0], ["La", "4i", 0, 0.3298, 0], ["Au", "4j", 0, 0.157, 0.5], ["Zn", "2c", 0.5, 0, 0.5]], "relaxed_in": "r²SCAN", "starting_structure": "a calculated one from the Alexandria database"}, "ground_state": {"method": "r²SCAN", "program": "dft", "energy_above_hull_meV_per_atom": 39, "magnetic_order": "none"}, "notes_on_the_results": {"notes": ["The parameters are for atoms at rest. Velocities are for the γ ray of 77.3 keV. The splitting has the sign of eQVzz, for the ground level's tabulated quadrupole moment Q of +547 mb (Stone, IAEA, INDC(NDS)-0833, 2021).", "At Au the isomer shift comes out as +6.72 mm/s.", "By Löwdin's projections in the DFT code, Au's d orbitals hold 9.59 electrons, and dxy + dx²−y² − (dxz + dyz)/2 − dz² is 0.00, with z along the axis of Vzz. These counts move charge from anions to cations, so they compare only between sites with like neighbours, and to about 0.03 electron. A positive imbalance makes Vzz more positive, but uneven p orbitals, which aren't counted, often outweigh it.", "The isomer shift is against a source in Pt, from the density at the nucleus by a straight line that is fitted to the measured shifts of 12 sites. It misses those by nearly a fifth of their range, so the shift isn't given as a value."]}, "run_times": {"this_property": ["r²SCAN single point with electric field gradients (6 atoms, 2,496 k-points): 2.0 min on 4 vCPUs (Intel Xeon).", "r²SCAN single point with electric field gradients on a coarser k-mesh as a check (6 atoms, 1,188 k-points): 41 s on 4 vCPUs (Intel Xeon).", "r²SCAN single point (6 atoms, 560 k-points): 29 s on 4 vCPUs (AMD EPYC).", "Together these used 13 vCPU-minutes."]}}